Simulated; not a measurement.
{"formula": "RbKCo2Br8", "space_group": "P1", "property": "band gap", "method": {"name": "HSE06, without phonons or spin–orbit coupling", "program": "dft", "known_error": "In our tests on 44 magnetic insulators of 3d metals, HSE06 missed the measured gap, mostly an edge of absorption, by 0.7 eV on average, and was usually too wide."}, "notes": ["Whether the gap is direct is judged in the zone of the magnetic cell, which is twice as large as the crystal's primitive cell and folds its bands.", "The remaining notes are on the crystal's structure and ground state.", "r²SCAN+U+rVV10 can choose the wrong magnetic order, or give one to a crystal that really has none.", "With a U, an order of the d orbitals can distort a crystal far more than it really does."], "values": {"band_gap_eV": 2.13, "gap_type": "indirect, but nearly direct", "least_direct_gap_eV": 2.16, "sizes_of_the_largest_moments_within_atomic_spheres_μB": {"Co": 2.87, "Br": 0.17}}, "structure": {"cell": {"a": 6.941, "b": 6.968, "c": 10.312, "alpha": 109.53, "beta": 90.17, "gamma": 119.49}, "sites": [["Rb", "1a", 0, 0, 0], ["K", "1a", 0.5128, 0.9799, 0.5005], ["Co", "1a", 0.2407, 0.477, 0.7753], ["Co", "1a", 0.7268, 0.4448, 0.2252], ["Br", "1a", 0.0376, 0.4638, 0.328], ["Br", "1a", 0.1511, 0.0826, 0.6735], ["Br", "1a", 0.3047, 0.6151, 0.0175], ["Br", "1a", 0.4124, 0.2238, 0.3083], ["Br", "1a", 0.5487, 0.6993, 0.6902], ["Br", "1a", 0.6246, 0.2473, 0.9837], ["Br", "1a", 0.8115, 0.8356, 0.2886], ["Br", "1a", 0.9319, 0.5006, 0.713]], "relaxed_in": "r²SCAN+U+rVV10 (U = 2.3 eV on Co)", "starting_structure": "a calculated one from the Alexandria database"}, "ground_state": {"method": "r²SCAN+U+rVV10", "program": "dft", "energy_above_hull_meV_per_atom": 131, "band_gap_eV": 1.19, "magnetic_order": "antiferromagnetic"}, "notes_on_the_results": {"notes": ["The remaining notes are on the crystal's structure and ground state.", "The crystal's relaxation began in space group R-3 with 12 atoms in the primitive cell, and didn't keep that symmetry."]}, "run_times": {"this_property": ["HSE06 single point with band energies (24 atoms, 12 k-points, bands at 6 k-points, spin-polarised): 3.6 min on 32 vCPUs (Intel Xeon)."]}}